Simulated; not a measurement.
{"material": "amorphous SiO₂/largely crystalline HfO₂ with an oxide layer of 50% Li and 50% Ti", "family": "dipole layers between amorphous silica and largely crystalline hafnia", "design": {"dopant": "Li", "codopant": "Ti", "share": 50}, "added_cations_1e14_per_cm2": {"Li": 3.63, "Ti": 3.63}, "method": "Learned potentials made this structure. NEP89 quenched the two films, and PET-MAD relaxed them, and then, with every mass set to 25 u, melted the middle of the stack at 5000 K, held it at 3200 K for 4.5 ps, cooled it to 1400 K in 9 ps and then to 100 K, and relaxed it. r²SCAN at 500 eV (PAW, Γ point, dipole correction) then relaxed it for up to 12 steps, towards 0.12 eV/Å. Atoms tagged 0 stayed where the potentials put them, and those tagged 2 moved as one body. The undoped stacks' and crystalline oxides' values were calculated beforehand in the DFT code, with the same PAW files. A threshold shift is the vacuum step of a blank, which is the same stack with a layer of HfO₂, less this stack's.", "check_against_measurements": "This method missed its check: for six elements, differences between mean shifts were 0.32 V off, where 0.25 was allowed and predicting no change gives 0.44. That supports a large change's direction, and not its size. The other quantities are unchecked. No measured shift was compared for Li. Measured with Ti alone, in other stacks: about +0.25 V for 1 nm of its oxide (Maeng et al., Applied Physics Letters 96, 082905, 2010).", "limits": "There is no silicon channel, gate metal or fixed charge, and the layer was put at the interface by hand. The potentials have no explicit long-range electrostatics. PET-MAD's energies favour large dipoles more than r²SCAN's do, so it probably exaggerates differences between layers. The slab's free faces can set its gap. The melt's height is fixed by an assumed volume for each oxide, which the added thickness mostly repeats.", "note": "This is one small glass. Its step scatters from glass to glass by 0.6 to 1.2 V, depending on the layer, so only the mean of many is a prediction. A state's shares are as the DFT code divides it among the atoms, and another division would give other shares.", "zero_of_the_shifts": "The blank only adds HfO₂ to HfO₂, which should shift nothing, yet its vacuum step lies 0.26 ± 0.05 V from that of the stack with no layer, for an unknown cause. So the zero of these shifts is unsure by about that much, and those from the blank were mostly more negative than the measured ones.", "threshold_shift_of_all_cells_V": {"mean": -0.652, "standard_error": 0.075, "cells": 128, "mean_from_the_stack_with_no_layer": -0.387}, "r2SCAN": {"vacuum_step_hafnia_less_silica_eV": -2.272, "slab_gap_eV": 1.944, "highest_filled_state_shares": {"O": 0.94, "Si": 0.04, "Hf": 0.0, "Li": 0.02, "Ti": 0.0}, "lowest_empty_state_shares": {"O": 0.2, "Si": 0.0, "Hf": 0.04, "Li": 0.0, "Ti": 0.76}, "threshold_shift_V": 0.366, "largest_force_left_eV_per_angstrom": 0.287, "dopants": {"Li": {"effective_coordination_number": 2.57, "oxygen_bond_angstrom": 1.921, "share_of_its_oxygens_on_Si": 0.44, "share_of_its_oxygens_on_Hf": 0.44}, "Ti": {"effective_coordination_number": 4.24, "oxygen_bond_angstrom": 1.867, "share_of_its_oxygens_on_Si": 0.56, "share_of_its_oxygens_on_Hf": 0.56}}, "Si_O_Si_bridges": 40, "oxygens_on_one_Si": 16, "O_O_bonds": 0}, "structure_from_the_learned_potentials": {"cell_angstrom": [10.5, 10.5, 28.0], "elements": "O O O O O Si O Si O O O O Si O Si O Si O Si O O O O Si O Si Si Si O Si O O O Si O Si Si O Si Si O O Si O O Si O Si O O O O O O O Si Si O O O O Si O O O O O O Si O O Si O Hf O O O O Hf Hf O O Hf O O Hf O O Hf O Hf O O O O O Hf O Hf O O O O O O O Hf O O O Hf Hf Hf O O Hf O Hf Hf O O O Hf Hf Hf O O O O O O Hf Hf Hf O O Hf O O O O O O Hf O Li O O Ti O Li O O Ti O Li Ti O O O Li Ti", "tags": "000101110101011001100000000101101110000000101101110011000101111110111101122221211211221121212222121122221221211221121212221111222112111211111212111111111111111111", "positions_angstrom": [[1.98, 3.914, 7.83], [7.871, 2.614, 7.948], [5.545, 5.747, 6.452], [3.997, 7.291, 8.975], [4.013, 0.08, 5.872], [10.481, 3.724, 12.907], [3.5, 4.41, 10.647], [0.799, 3.551, 15.779], [9.98, 6.447, 5.071], [9.78, 2.34, 12.368], [4.756, 4.007, 8.22], [7.062, 1.84, 12.365], [0.583, 4.335, 8.56], [6.098, 8.145, 10.409], [9.821, 9.725, 15.736], [0.914, 9.46, 8.81], [7.845, 2.907, 6.333], [1.52, 3.907, 12.429], [2.038, 10.473, 9.437], [8.814, 4.104, 5.812], [8.344, 1.584, 5.498], [6.611, 7.559, 8.13], [1.002, 4.284, 5.417], [5.262, 9.753, 6.488], [1.362, 9.98, 6.296], [8.335, 0.04, 6.02], [10.143, 5.045, 5.911], [8.515, 1.436, 11.794], [5.351, 8.254, 5.865], [6.592, 6.672, 10.928], [10.251, 3.684, 14.53], [2.798, 0.661, 8.124], [9.642, 4.994, 12.315], [3.7, 9.889, 11.87], [0.6, 4.853, 16.761], [9.176, 7.733, 5.709], [5.084, 4.227, 6.65], [10.095, 8.07, 7.006], [2.203, 3.553, 6.242], [0.196, 9.522, 7.361], [6.27, 3.27, 6.082], [4.989, 9.603, 8.075], [5.5, 1.977, 11.842], [9.394, 0.018, 7.275], [8.492, 1.514, 10.18], [4.906, 4.186, 9.837], [2.123, 1.965, 5.937], [2.707, 4.99, 11.968], [9.068, 8.318, 15.924], [5.948, 5.397, 10.167], [6.756, 10.362, 6.36], [8.835, 9.25, 5.091], [3.101, 9.618, 10.363], [0.158, 10.002, 14.32], [10.26, 2.956, 8.733], [2.582, 0.539, 6.525], [6.294, 7.138, 6.582], [1.163, 0.75, 10.582], [7.734, 7.048, 5.901], [2.407, 10.361, 12.837], [8.4, 4.107, 10.122], [9.304, 5.292, 10.748], [8.298, 6.615, 10.777], [2.182, 6.451, 11.679], [9.014, 10.432, 12.082], [10.331, 5.324, 7.513], [5.516, 2.778, 10.424], [0.258, 5.21, 9.944], [8.747, 2.782, 9.249], [6.187, 6.58, 12.495], [3.7, 4.014, 5.834], [5.283, 8.179, 8.923], [2.17, 7.942, 14.656], [1.906, 7.423, 21.402], [5.404, 0.74, 22.929], [0.156, 1.054, 21.103], [5.403, 3.547, 22.867], [5.314, 1.959, 15.444], [8.907, 2.173, 21.397], [5.336, 1.491, 17.325], [7.457, 5.168, 16.879], [1.904, 0.74, 22.924], [3.76, 3.892, 18.784], [9.037, 10.163, 18.813], [5.407, 8.8, 22.876], [5.407, 7.424, 21.406], [3.685, 7.53, 17.364], [4.081, 0.044, 17.965], [3.657, 10.089, 22.501], [1.934, 7.603, 19.287], [0.158, 10.091, 22.499], [2.725, 0.313, 15.772], [3.655, 1.055, 21.109], [8.906, 5.988, 22.927], [5.401, 5.987, 22.929], [7.16, 8.832, 20.924], [2.087, 0.98, 17.553], [0.156, 6.307, 21.107], [8.786, 6.663, 17.284], [6.779, 0.108, 17.881], [1.904, 5.987, 22.922], [3.655, 6.307, 21.107], [1.902, 3.548, 22.862], [7.155, 6.308, 21.114], [0.508, 9.91, 16.898], [3.649, 3.577, 20.912], [0.153, 4.836, 22.492], [5.41, 8.097, 19.374], [0.155, 8.828, 20.921], [0.474, 2.407, 16.97], [0.248, 3.707, 18.749], [3.652, 4.837, 22.493], [5.404, 2.173, 21.4], [8.999, 2.404, 19.134], [3.532, 2.492, 17.38], [7.157, 10.09, 22.505], [5.422, 2.514, 19.205], [1.904, 2.172, 21.393], [7.19, 8.883, 18.834], [1.909, 8.798, 22.871], [8.904, 3.549, 22.866], [0.151, 3.578, 20.908], [2.036, 6.322, 17.57], [4.164, 3.413, 14.685], [0.211, 8.897, 18.758], [1.833, 10.1, 19.006], [7.154, 3.581, 20.914], [7.156, 1.058, 21.116], [8.907, 8.8, 22.879], [1.919, 4.935, 19.038], [5.136, 7.27, 15.044], [7.154, 4.838, 22.498], [7.295, 3.99, 18.709], [3.601, 8.853, 18.845], [8.855, 7.662, 19.172], [8.91, 0.741, 22.926], [5.402, 6.112, 16.722], [1.805, 2.353, 19.257], [5.524, 5.036, 18.663], [9.113, 4.998, 18.742], [2.216, 3.292, 15.127], [3.664, 8.831, 20.919], [8.87, 0.529, 16.067], [8.907, 7.426, 21.407], [4.192, 8.546, 12.591], [7.052, 3.653, 15.643], [4.865, 0.485, 11.7], [3.566, 5.064, 17.032], [2.035, 9.653, 14.605], [0.384, 8.714, 11.715], [2.632, 7.392, 10.125], [0.257, 7.284, 17.5], [6.945, 7.557, 17.373], [4.628, 6.948, 13.421], [5.517, 4.676, 15.326], [8.965, 8.616, 11.226], [0.446, 10.346, 12.099], [7.239, 2.547, 17.28], [3.696, 5.205, 13.308], [4.604, 2.758, 12.896], [1.27, 7.417, 12.892], [8.426, 1.065, 17.743]]}, "structure_after_r2SCAN": {"cell_angstrom": [10.5, 10.5, 28.0], "elements": "O O O O O Si O Si O O O O Si O Si O Si O Si O O O O Si O Si Si Si O Si O O O Si O Si Si O Si Si O O Si O O Si O Si O O O O O O O Si Si O O O O Si O O O O O O Si O O Si O Hf O O O O Hf Hf O O Hf O O Hf O O Hf O Hf O O O O O Hf O Hf O O O O O O O Hf O O O Hf Hf Hf O O Hf O Hf Hf O O O Hf Hf Hf O O O O O O Hf Hf Hf O O Hf O O O O O O Hf O Li O O Ti O Li O O Ti O Li Ti O O O Li Ti", "tags": "000101110101011001100000000101101110000000101101110011000101111110111101122221211211221121212222121122221221211221121212221111222112111211111212111111111111111111", "positions_angstrom": [[1.98, 3.914, 7.83], [7.871, 2.614, 7.948], [5.545, 5.747, 6.452], [4.041, 7.297, 9.032], [4.013, 0.08, 5.872], [10.643, 3.822, 12.824], [3.675, 4.499, 10.688], [1.142, 3.811, 15.634], [9.98, 6.447, 5.071], [9.892, 2.458, 12.339], [4.756, 4.007, 8.22], [7.2, 1.864, 12.382], [0.583, 4.335, 8.56], [6.202, 8.205, 10.362], [10.242, 10.219, 15.476], [0.914, 9.46, 8.81], [7.845, 2.907, 6.333], [1.695, 3.973, 12.396], [2.072, 10.466, 9.419], [8.814, 4.104, 5.812], [8.344, 1.584, 5.498], [6.611, 7.559, 8.13], [1.002, 4.284, 5.417], [5.262, 9.753, 6.488], [1.362, 9.98, 6.296], [8.335, 0.04, 6.02], [10.143, 5.045, 5.911], [8.654, 1.486, 11.803], [5.351, 8.254, 5.865], [6.744, 6.718, 10.77], [10.533, 3.852, 14.457], [2.798, 0.661, 8.124], [9.764, 5.084, 12.278], [3.867, 9.922, 11.794], [1.181, 5.238, 16.432], [9.176, 7.733, 5.709], [5.084, 4.227, 6.65], [10.095, 8.07, 7.006], [2.203, 3.553, 6.242], [0.196, 9.522, 7.361], [6.27, 3.27, 6.082], [4.989, 9.603, 8.075], [5.637, 2.059, 11.878], [9.394, 0.018, 7.275], [8.563, 1.524, 10.19], [5.026, 4.231, 9.814], [2.123, 1.965, 5.937], [2.884, 5.068, 11.994], [9.49, 8.844, 15.75], [6.089, 5.451, 10.016], [6.756, 10.362, 6.36], [8.835, 9.25, 5.091], [3.186, 9.652, 10.325], [0.544, 10.265, 14.061], [10.26, 2.956, 8.733], [2.582, 0.539, 6.525], [6.294, 7.138, 6.582], [1.277, 0.801, 10.567], [7.734, 7.048, 5.901], [2.621, 10.305, 12.819], [8.464, 4.128, 10.141], [9.391, 5.327, 10.707], [8.439, 6.678, 10.646], [2.33, 6.523, 11.735], [9.2, 10.498, 12.105], [10.331, 5.324, 7.513], [5.665, 2.86, 10.454], [0.343, 5.22, 9.932], [8.751, 2.794, 9.249], [6.421, 6.553, 12.353], [3.7, 4.014, 5.834], [5.305, 8.202, 8.926], [2.512, 8.095, 15.04], [2.589, 8.167, 21.097], [6.086, 1.484, 22.624], [0.838, 1.797, 20.798], [6.085, 4.291, 22.562], [6.089, 2.467, 15.244], [9.589, 2.917, 21.092], [6.145, 2.07, 17.126], [8.048, 5.729, 16.568], [2.586, 1.484, 22.619], [4.299, 4.554, 18.437], [9.832, 10.84, 18.462], [6.09, 9.544, 22.57], [6.089, 8.168, 21.101], [4.425, 8.069, 17.153], [4.762, 0.737, 17.722], [4.339, 10.832, 22.196], [2.593, 8.315, 18.953], [0.84, 10.834, 22.194], [3.429, 0.517, 15.542], [4.338, 1.798, 20.804], [9.589, 6.731, 22.622], [6.084, 6.73, 22.624], [7.842, 9.576, 20.619], [2.844, 1.664, 17.127], [0.838, 7.05, 20.802], [9.351, 7.216, 17.056], [7.575, 0.752, 17.643], [2.587, 6.73, 22.617], [4.338, 7.051, 20.802], [2.585, 4.291, 22.557], [7.838, 7.052, 20.809], [1.126, 10.292, 16.411], [4.332, 4.32, 20.607], [0.836, 5.58, 22.186], [6.074, 8.832, 19.104], [0.838, 9.571, 20.616], [0.721, 2.825, 16.94], [0.881, 4.432, 18.486], [4.334, 5.581, 22.188], [6.087, 2.916, 21.095], [9.607, 3.106, 18.956], [4.329, 3.132, 16.967], [7.84, 10.834, 22.2], [6.123, 3.186, 18.921], [2.587, 2.916, 21.088], [7.858, 9.517, 18.524], [2.591, 9.542, 22.566], [9.587, 4.292, 22.56], [0.833, 4.322, 20.603], [2.691, 7.025, 16.972], [4.62, 3.761, 14.732], [0.89, 9.472, 18.426], [2.452, 10.789, 18.524], [7.836, 4.325, 20.609], [7.838, 1.802, 20.81], [9.59, 9.543, 22.574], [2.546, 5.66, 18.623], [5.564, 7.717, 14.772], [7.836, 5.581, 22.193], [7.893, 4.601, 18.421], [4.257, 9.505, 18.528], [9.51, 8.341, 18.908], [9.593, 1.485, 22.621], [6.039, 6.624, 16.395], [2.586, 3.098, 18.874], [6.078, 5.647, 18.328], [9.707, 5.642, 18.488], [2.556, 3.206, 15.216], [4.347, 9.574, 20.614], [9.459, 1.099, 15.747], [9.589, 8.17, 21.102], [4.394, 8.536, 12.416], [7.579, 4.028, 15.249], [4.978, 0.575, 11.678], [4.11, 5.602, 16.569], [2.377, 9.861, 14.722], [0.513, 8.706, 11.672], [2.649, 7.422, 10.124], [0.822, 7.756, 17.28], [7.505, 8.083, 17.183], [4.948, 7.03, 13.292], [6.053, 5.112, 15.031], [9.105, 8.677, 11.224], [0.628, 10.35, 12.062], [7.996, 3.169, 17.005], [3.877, 5.326, 13.34], [4.786, 2.866, 12.961], [1.462, 7.571, 12.863], [9.288, 1.781, 17.465]]}, "run_times": ["melt and quench of 2 cells with the learned potential PET-MAD, 64 runs (162 atoms): 2,114 to 5,623 s each on 4 vCPUs (AMD EPYC, Intel Xeon).", "r²SCAN relaxation, 128 runs (162 atoms): 72 to 1,006 s each on 16 vCPUs (AMD EPYC, Intel Xeon).", "HSE06 single point, 4 runs (162 atoms): 407 to 1,090 s each on 16 vCPUs (AMD EPYC, Intel Xeon)."]}